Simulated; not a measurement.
{"step": "CH2CNCH2* → CH2NC* + CH2*", "face": "CoSi₂(111)", "about": "Part of a network of reactions for the thermal atomic layer deposition of CoSi2 on itself. The slab was cut from the crystal at rev-vdW-DF2's lattice (a = 5.349 Å), and is 10.7 Å thick, with its lowest 50% of atoms held and Si outermost. In rev-vdW-DF2 it had the lowest surface energy of 18 endings of 9 low-index faces that aren't polar, each in its smallest cell, at chemical potentials midway between those of the film's equilibria with its two neighbouring solids. In rev-vdW-DF2's tests of this slab with Cl, CO and an adatom, a finer k-mesh than the energies' moved an energy of adsorption by up to 0.02 eV (1.6%), a wider cell (where the site was the same) by 0.01 eV (1.2%), and more held layers by 0.09 eV (7.5%), where the percentages are of those energies' mean size.", "method": "Plane-wave PAW DFT in our DFT code. rev-vdW-DF2 made the structures and vibrations, from starts that learned potentials proposed, and r²SCAN+rVV10, optB88-vdW and RPBE are single points on those structures. optB88-vdW is close kin to rev-vdW-DF2, so their agreement shows little, and RPBE has no dispersion, so it binds large fragments too weakly. A star marks what is adsorbed. Each fragment is alone in its cell on a clean face, where a film that grows is crowded and rough. Energies are electronic, with no zero-point energy unless they say so. The slab is Co36Si72, with its lowest 54 atoms held, in a cell of 1.12 nm² by 27.5 Å, with a dipole correction. Its k-mesh is 2×2 shifted for structures and 3×3 shifted for energies, which are extrapolated from a Gaussian smearing of 0.2 eV. Each energy had a search for lower electronic states. rev-vdW-DF2's also tested for a magnet, and the other methods have spin only where it found one. Wavenumbers are with the slab held still, so by the reduced mass the stretch of a bond to one of its atoms is too low, by up to about half where that atom is much the lighter. Reactants and products are each at their lowest found, and apart, from runs that aren't among those timed here. Atoms count as bonded within 1.22 times the sum of their covalent radii plus 0.1 Å, and hollows of different stacking aren't told apart.", "search": "The learned potential PET-MAD began 18 scans and 40 guesses with the bonds half made, and refined the lowest, which it also tried at 24 other places. Another learned potential climbed from 32 copies of the lowest tops. DFT tried 2 of the lowest paths, and a lower one may exist. Moves between sites and conformers are taken to be faster than the step. One calculator jumped between all these structures, which is the likely cause of any warning on its trajectory's energy.", "known_errors": ["Against 15 barriers of small molecules on Ru, Rh, Ir and NiAl, derived from measurements (three are those of functionals that match molecular beams, one of them RPBE), the mean absolute error was 0.41 eV (46% of the mean size) in rev-vdW-DF2, 0.50 (55%) in r²SCAN+rVV10, 0.35 (39%) in optB88-vdW and 0.16 (18%) in RPBE. On average rev-vdW-DF2 put the 7 from the gas 0.56 eV (77%) too low, the 5 splittings on the surface 0.29 eV (31%) too low and the 3 recombinations 0.28 eV (22%) too high. In rev-vdW-DF2, 29 differences between them of over 0.2 eV (0.87 on average) were 58% off, and 86% had the right sign. So rev-vdW-DF2 missed our pass mark (0.2 eV and 25%, with differences under 50% off and 85% right in sign). RPBE met it. Trends between faces are barely tested. No measured case had a halogen, a precursor or a large ligand, or was on Mo or a silicide.", "A random 162 steps were searched again on PET-MAD alone, about three times as hard and from another seed. In rev-vdW-DF2 its top was over 0.1 eV lower (about 14% of a typical barrier) in 24, and that much higher in 11. Only 10 of the lower ones were converged saddles that lead to the products, and those were at most 0.5 eV lower.", "As a test of the program alone, VASP made r²SCAN+rVV10 single points on the same structures for 1099 steps of smaller fragments without spin. Its barriers differed from our DFT code's by a mean 0.004 eV (0.6% of their mean size), and by at most 0.03."], "outcome": "The top is a saddle that was converged on DFT's forces, with a negative curvature along its mode. DFT relaxations from its two sides gave the structures before and after it. Those could stop at 0.05 eV/Å, so either may be a shelf and no true minimum.", "top_above_the_reactants_eV": {"rev-vdW-DF2": 0.67, "r²SCAN+rVV10": 0.57, "optB88-vdW": 0.63, "RPBE": 0.63, "range": "0.10 eV, 16% of their mean size (0.10 eV without RPBE)"}, "reaction_energy_eV": {"rev-vdW-DF2": 0.19, "r²SCAN+rVV10": 0.06, "optB88-vdW": 0.12, "RPBE": 0.02, "range": "0.17 eV, of values near zero (0.13 eV without RPBE)", "signs": "too near zero to tell"}, "rates": {"about": "By transition-state theory, at kT/h over the highest in free energy of the top and the two sides, with no tunnelling, diffusion or count of equivalent paths. Where two fragments meet, a constant is per site, and is to be multiplied by both coverages. The adsorbate's atoms vibrate harmonically on a rigid slab, with imaginary modes and those under 50 cm⁻¹ raised to that, which understates the entropy of what is loosely bound.", "°C": [200, 300, 400], "forward": {"rev-vdW-DF2_zero_point_change_to_the_top_eV": -0.05, "rev-vdW-DF2_prefactor_over_the_top_at_300_°C_per_s": "1.2e+13", "log10_rate_constant_per_s": {"rev-vdW-DF2": [6.5, 7.7, 8.5], "r²SCAN+rVV10": [7.5, 8.6, 9.3], "optB88-vdW": [6.9, 8.0, 8.8], "RPBE": [6.9, 8.0, 8.8], "range": [1.0, 0.9, 0.8], "range_without_RPBE": [1.0, 0.9, 0.8]}}, "backward": {"rev-vdW-DF2_zero_point_change_to_the_top_eV": 0.01, "rev-vdW-DF2_prefactor_over_the_top_at_300_°C_per_s": "1.9e+12", "log10_rate_constant_per_s": {"rev-vdW-DF2": [7.1, 8.0, 8.6], "r²SCAN+rVV10": [6.8, 7.7, 8.4], "optB88-vdW": [6.8, 7.7, 8.4], "RPBE": [5.7, 6.9, 7.7], "range": [1.4, 1.1, 0.9], "range_without_RPBE": [0.3, 0.3, 0.2]}}}, "in_rev-vdW-DF2": {"apart": {"CH2CNCH2*": "C to 1 Co and 1 Si (×2); N to 1 Si; C to 1 Si", "CH2*": "C to 1 Co and 1 Si", "CH2NC*": "C to 1 Co and 1 Si; C to 1 Si"}, "along_the_path": {"before": {"eV_against_the_top_on_the_structures_mesh": -0.3, "parting_C1–C4_Å": 1.52, "bonded": "C to 1 Co and 1 Si (×2); C to 1 Si"}, "top": {"eV_against_the_top_on_the_structures_mesh": 0.0, "parting_C1–C4_Å": 2.01, "bonded": "C to 1 Co and 1 Si (×2); C to 1 Si"}, "after": {"eV_against_the_top_on_the_structures_mesh": -0.02, "parting_C1–C4_Å": 2.26, "bonded": "C to 1 Co and 1 Si (×2); C to 1 Si"}}, "at_the_top": {"bonds_to_the_slab_Å": {"C1–Si(s)": [1.85], "C1–Co(s)": [2.13], "C4–Si(s)": [1.89], "C4–Co(s)": [1.99], "C6–Si(s)": [1.97]}, "own_bonds_Å": {"C1–H2": 1.1, "C1–H3": 1.09, "C4–N5": 1.26, "N5–C6": 1.44, "C6–H7": 1.11, "C6–H8": 1.1}, "bader_charge_e": -2.02, "bader_charges_e": {"C1": -0.83, "H2": 0.06, "H3": 0.04, "C4": -0.03, "N5": -1.12, "C6": -0.21, "H7": 0.03, "H8": 0.04}, "work_function_eV": {"clean": 5.15, "with_it": 4.86}, "d_band_centre_of_the_bonded_atoms_when_clean_eV": -1.26, "largest_move_of_a_slab_atom_Å": 0.24, "wavenumbers_cm-1": "156i 163 212 253 309 338 397 460 575 633 699 711 909 944 966 1061 1128 1327 1397 1555 2904 2967 3016 3067", "structure_Å": "C1 0.00 0.00 1.36; H2 -0.42 -0.88 1.87; H3 0.39 0.75 2.06; C4 -1.89 0.68 1.23; N5 -2.13 1.65 2.00; C6 -1.25 2.79 2.01; H7 -0.32 2.61 2.58; H8 -1.75 3.68 2.42; Co(s) -0.85 0.67 -0.47; Si(s) 1.13 -0.50 -0.01; Si(s) -2.91 -0.50 0.16; Si(s) -0.84 2.97 0.09"}}, "run_times": ["a search for a fragment's poses with the learned potential PET-MAD (116 atoms): 594 s on 16 vCPUs (AMD EPYC).", "a search for a step's saddles with the learned potential PET-MAD (116 atoms): 1,503 s on 16 vCPUs (AMD EPYC).", "rev-vdW-DF2 search for a saddle and its ends in our DFT code, with the learned potential PET-MAD choosing the steps, 2 runs (116 atoms): 252 to 587 s each on 16 vCPUs (AMD EPYC).", "rev-vdW-DF2 relaxation of a slab in our DFT code (108 atoms): 32 s on 16 vCPUs (AMD EPYC).", "rev-vdW-DF2 single point on a slab in our DFT code, with a search for lower electronic states, 3 runs (108 to 116 atoms): 19 to 476 s each on 16 vCPUs (AMD EPYC).", "r²SCAN+rVV10 single point on a slab in our DFT code, with a search for lower electronic states, 2 runs (108 to 116 atoms): 115 to 150 s each on 16 vCPUs (AMD EPYC).", "optB88-vdW single point on a slab in our DFT code, with a search for lower electronic states, 2 runs (108 to 116 atoms): 45 to 89 s each on 16 vCPUs (AMD EPYC, Intel Xeon).", "RPBE single point on a slab in our DFT code, with a search for lower electronic states, 2 runs (108 to 116 atoms): 34 to 50 s each on 16 vCPUs (AMD EPYC).", "searches for saddles and their ends with a learned potential, and not DFT (116 atoms): 11 s on one shared H100.", "rev-vdW-DF2 force constants of an adsorbate by finite differences in our DFT code, 2 runs (116 atoms): 391 to 547 s each on 16 vCPUs (AMD EPYC, Intel Xeon)."]}